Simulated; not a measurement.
{"formula": "MnSbSe2Br", "space_group": "Pnma", "property": "lattice thermal conductivity", "of": {"temperature_K": 600}, "method": {"name": "the phonons' Boltzmann equation with three-phonon, four-phonon and isotope scattering but none by spins, and wave-like tunnelling between branches, on forces from r²SCAN+rVV10", "program": "The DFT code, phono3py 4.13 and FourPhonon 1.3, with our own scripts for the force constants", "known_error": "In our tests near 300 K, some in PBEsol, crystals that were too anharmonic for this method or had imaginary modes came out at 0.3 to 4 times the measured value."}, "notes": ["An element's sites are numbered in the order in which the structure lists them.", "Wavevectors q are in the reciprocal axes of the conventional cell.", "The values leave out spin–orbit coupling.", "The remaining notes are on the crystal's structure and ground state.", "Without a U, the gap in r²SCAN+rVV10 of a compound with moments on an open d shell can be several times too narrow.", "r²SCAN+rVV10 can choose the wrong magnetic order, or give one to a crystal that really has none."], "caution": "Some of these results are doubtful; see the notes after them.", "values": {"conductivity_W_per_m_K": null}, "structure": {"cell": {"a": 9.896, "b": 3.964, "c": 12.817}, "sites": [["Mn", "4c", 0.0032, 0.25, 0.2359], ["Sb", "4c", 0.3124, 0.25, 0.9621], ["Se", "4c", 0.0558, 0.25, 0.6168], ["Se", "4c", 0.2463, 0.25, 0.3219], ["Br", "4c", 0.4338, 0.25, 0.6108]], "relaxed_in": "r²SCAN+rVV10", "starting_structure": "a measured one from the Crystallography Open Database"}, "ground_state": {"method": "r²SCAN+rVV10", "program": "dft", "energy_above_hull_meV_per_atom": 0, "magnetic_order": "antiferromagnetic"}, "notes_on_the_results": {"notes": ["The conductivity isn't settled, since at 600 K the calculated widths of its phonons are on average 10.6% of their frequencies, and we trust this perturbation theory only up to 8%. The fitted force constants give no imaginary phonon.", "The solution itself came to 0.65 W/(m K), as a mean over directions. That and the figures below may be far off, and count as no values. In our tests, crystals that were too anharmonic mostly came out at 0.4 to 0.9 times their measured conductivities, but CuI at 4 times. The force constants were fitted to the forces in 36 randomly displaced supercells, with Born charges found by perturbation theory with PBEsol+U, on the crystal as relaxed in that, with a U of 3.9 eV on Mn.", "By direction, the solution came to 0.56 W/(m K) along a, 0.91 along b and 0.49 along c.", "The forces are those of the antiferromagnetic state that was calculated, at 0 K. Its spins then have less symmetry than the crystal, so the fit averages the force constants over their domains, and misses the harmonic forces by 0.5%. Heat that the spins carry is left out, and so is their scattering of phonons. That scattering would lower the lattice's part, above all where the spins are disordered. In our test at 300 K, MnF₂, MnO and MnTe, and NiO and Fe₂O₃ with a U, came out at 0.7 to 1.4 times their measured conductivities, but Cr₂O₃ at 3.4 times.", "The heat capacity is 1.63 MJ/(m³ K). In displacements as large as classical thermal motion's, the cubic forces are 28% of the harmonic ones. The strongest bonds set that figure, which says little of a loosely held atom. Over all the modes, most of which carry little heat, the phonons' widths are on average 10.6% of their frequencies. Four-phonon collisions make 14% of the scattering of those that carry the heat.", "Half of the heat is carried by phonons below 31 cm⁻¹, and nine tenths below 92, in a spectrum that reaches 229. Half is carried by free paths of over 7.6 nm, in modes that hold 0.73% of the heat capacity. Half is carried by phonons that are faster than 1.7 km/s, and half by those that live longer than 4.6 ps. These medians follow whichever modes still carry the heat, so more scattering can raise them.", "By frequency, in steps of 20 cm⁻¹ from zero, the shares of the heat are 25, 41, 15, 8, 2, 2, 1 and 2%, with 4% above 160. By branch, counted from the lowest at each wavevector, the first 6 carry 27, 16, 19, 5, 5 and 2%, and the other 54 together 26%.", "These are the 8 modes with the largest shares of the heat on this mesh of 325 wavevectors, each with its number of equivalent wavevectors, its frequency, speed and lifetime, and their joint share: branch 3 at q = (0, 0, 1/5), ×2, 16 cm⁻¹, 3.0 km/s, 22 ps, 3.7%; branch 1 at q = (0, 1/13, 0), ×2, 13 cm⁻¹, 2.0 km/s, 29 ps, 3.1%; branch 3 at q = (0, 1/13, 0), ×2, 25 cm⁻¹, 3.6 km/s, 8.7 ps, 2.9%; branch 3 at q = (1/5, 1/13, 0), ×4, 32 cm⁻¹, 3.2 km/s, 6.6 ps, 2.9%; branch 1 at q = (1/5, 0, 0), ×2, 12 cm⁻¹, 1.8 km/s, 32 ps, 2.8%; branch 1 at q = (1/5, 1/13, 1/5), ×8, 20 cm⁻¹, 1.8 km/s, 11 ps, 2.6%; branch 2 at q = (0, 1/13, 1/5), ×4, 16 cm⁻¹, 1.9 km/s, 16 ps, 2.5%; branch 2 at q = (1/5, 0, 0), ×2, 14 cm⁻¹, 1.9 km/s, 26 ps, 2.4%. The modes nearest Γ also stand for the longer waves that the mesh misses, so their shares, and those of the lowest frequencies, depend on the mesh.", "It would be 11% higher without four-phonon scattering, the same with one isotope of each element, and the same by relaxation times, which treat every collision as resisting the flow. Tunnelling between modes gives 39% of it, or 0.25 W/(m K), which is left out of the shares of the heat above. Our own correction for the longest sound waves, which phono3py's mesh samples poorly, gives 9% of the conductivity. In grains of 100 nm, whose walls scatter every phonon, it is 0.59 W/(m K), or 91% as much. That includes 0.26 W/(m K) of tunnelling, which was calculated again with the walls' scattering added to the modes' widths. Of the heat in those grains, tunnelling aside, half is carried below 34 cm⁻¹ and nine tenths below 106, and the lowest three branches carry 57%. With tunnelling, the conductivity within such a grain is 0.51 W/(m K) along a, 0.84 along b and 0.44 along c. Tunnelling isn't calculated again for the mean values without four-phonon scattering and with one isotope of each element, but is held at 0.25 W/(m K).", "By the fitted force constants, the lowest optical mode at Γ is 38 cm⁻¹, moving the atoms mostly along b, with 61% of its kinetic energy on Sb and 28% on Se (16% on Se2 and 12% on Se1); and the lowest mode of the waves that double the cell, at q = (0, 0, 1/2), is 24 cm⁻¹, moving the atoms mostly along a, with 38% of its kinetic energy on Se (21% on Se2 and 16% on Se1), 27% on Sb, 22% on Br and 14% on Mn. Under 40 cm⁻¹ the fit can be off by tens of cm⁻¹, and can hide a weak instability. A mode can be low because its atoms are heavy, so these shares needn't show which atom is held most loosely.", "At 600 K its phonons are strongly damped. Heat then also shifts their frequencies, which is left out, and can change the value by a third or more.", "A separate calculation of its harmonic spectrum, by frozen waves, found no imaginary mode at its own wavevectors."]}, "run_times": {"this_property": ["Drawing of randomly displaced supercells: 2 s on 4 vCPUs (AMD EPYC).", "r²SCAN+rVV10 single point, 40 runs (spin-polarised): from 54 s (160 atoms, 1 k-point) to 7.0 min (200 atoms, 2×2×2 k-mesh) on 16 vCPUs, summing to 75 min.", "PBEsol+U single point (40 atoms, 12 k-points, spin-polarised): 12 s on 16 vCPUs (Intel Xeon).", "PBEsol+U relaxation, 2 runs (40 atoms, spin-polarised): 35 s (54 k-points, 2 steps) and 53 s (12 k-points, 9 steps) on 16 vCPUs (AMD EPYC).", "PBEsol+U single point with band energies, 3 runs (40 atoms, 54 k-points, spin-polarised): from 37 s (bands at 9 k-points) to 87 s (bands at 48 k-points) on 16 vCPUs (AMD EPYC), summing to 3.2 min.", "PBEsol+U DFPT permittivity and Born charges with their ground state (40 atoms, 24 k-points, further k-points of its own for the field's response, spin-polarised): 9.0 min on 16 vCPUs (AMD EPYC).", "phono3py and FourPhonon, phonon Boltzmann transport with three-phonon scattering and randomly sampled four-phonon processes, after a fit of force constants to given forces (20 atoms, 325 three-phonon q-points): 3.4 min on 16 vCPUs (AMD EPYC).", "Together these used 25 vCPU-hours."]}}